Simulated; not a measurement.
{"series": "dissociative adsorption, as the reaction changes (crystal: Ge; face: (001)-2×1; cover of the other sites: H; at the two atoms of one dimer (bare Ge and bare Sn))", "what_changes": "the reaction", "about": "These values are gathered from the members' own records, and the series may have further members that aren't given here. A pair of members is compared in the methods that have both. The methods disagree on it if two put it in opposite orders, each by more than any stated margin, and it's otherwise too close to tell if one is within that margin. Signs are counted likewise. A percentage is null where the mean size is within the margin. Agreement between methods doesn't show that they're right.", "quantities": [{"quantity": "the barrier from the lowest earlier minimum on the surface to the saddle, in eV"}, {"quantity": "the largest rise on the whole way from the reactants to the products, any desorption included, in eV"}, {"quantity": "the saddle's energy from the gas, in eV"}, {"quantity": "the adsorption energy, in eV", "methods_and_checks": [{"for": ["AsH₂C(CH₃)₃(g) → AsHC(CH₃)₃* + H*", "AsH₃(g) → AsH₂* + H*", "BCl₃(g) → BCl₂* + Cl*", "BH₃(g) → BH₂* + H*", "Ga(CH₃)₃(g) → Ga(CH₃)₂* + CH₃*", "GaCl₃(g) → GaCl₂* + Cl*", "GeCl₄(g) → GeCl₃* + Cl*", "GeH₄(g) → GeH₃* + H*", "Ge₂H₆(g) → GeH₃* + GeH₃*", "Ge₂H₆(g) → Ge₂H₅* + H*", "H₂O(g) → OH* + H*", "NH₃(g) → NH₂* + H*", "PH₃(g) → PH₂* + H*", "SbH₃(g) → SbH₂* + H*", "SiCl₄(g) → SiCl₃* + Cl*", "SiHCl₃(g) → SiCl₃* + H*", "SiHCl₃(g) → SiHCl₂* + Cl*", "SiH₂Cl₂(g) → SiHCl₂* + H*", "SiH₂Cl₂(g) → SiH₂Cl* + Cl*", "SiH₃CH₃(g) → SiH₂CH₃* + H*", "SiH₃CH₃(g) → SiH₃* + CH₃*", "SiH₃Cl(g) → SiH₂Cl* + H*", "SiH₃Cl(g) → SiH₃* + Cl*", "SiH₄(g) → SiH₃* + H*", "Si₂H₆(g) → SiH₃* + SiH₃*", "Si₂H₆(g) → Si₂H₅* + H*", "Si₃H₈(g) → SiH(SiH₃)₂* + H*", "Si₃H₈(g) → Si₂H₅* + SiH₃*", "SnCl₄(g) → SnCl₃* + Cl*", "SnH₄(g) → SnH₃* + H*"], "about": "Plane-wave PAW DFT on slabs in the DFT code, with no zero-point terms. A learned potential proposed the structures, r²SCAN+rVV10 converged them, and any other method is a single point on those. This sort of step missed our check against measurements. Against 3 measured activation energies of hydrides' and HCl's sticking on Si(001) and Ge(001), with zero-point terms added and the lowest of our mechanisms for each, r²SCAN+rVV10 was off by 0.33 eV on average (98% of their mean size), and too low in each. On the same structures the error was 0.26 eV (77%) in HSE06-D3(BJ), 0.21 eV (62%) in rev-vdW-DF2, 0.19 eV (57%) in RPBE. An apparent activation energy of sticking is only a rough measure of the saddle's energy from the gas. RPBE has no dispersion term, so can put a state that dispersion binds, as it does a large adsorbed molecule, far too high. The methods' agreement is therefore also counted without it. A value “on a cluster” is a hybrid's on the slab, corrected to the named method on a cluster that is cut from it, and so isn't independent of that hybrid's."}, {"for": ["B₂H₆(g) → BH₃* + BH₃(g)"], "about": "Plane-wave PAW DFT on slabs in the DFT code, with no zero-point terms. A learned potential proposed the structures, r²SCAN+rVV10 converged them, and any other method is a single point on those. This sort of step missed our check against measurements. Against 3 measured activation energies of hydrides' and HCl's sticking on Si(001) and Ge(001), with zero-point terms added and the lowest of our mechanisms for each, r²SCAN+rVV10 was off by 0.33 eV on average (98% of their mean size), and too low in each. On the same structures the error was 0.26 eV (77%) in HSE06-D3(BJ), 0.21 eV (62%) in rev-vdW-DF2, 0.19 eV (57%) in RPBE. An apparent activation energy of sticking is only a rough measure of the saddle's energy from the gas. RPBE has no dispersion term, so can put a state that dispersion binds, as it does a large adsorbed molecule, far too high. The methods' agreement is therefore also counted without it."}], "members": [{"member": "AsH₂C(CH₃)₃(g) → AsHC(CH₃)₃* + H*", "note": "Its reaction energy is for the product in which AsHC(CH₃)₃ goes to the Sn atom and H to the Ge atom, and its other values are for a path on which AsHC(CH₃)₃ goes to the Ge atom and H to the Sn atom.", "r²SCAN+rVV10": -1.31, "HSE06-D3(BJ)": -1.52, "rev-vdW-DF2": -1.08, "RPBE": -0.26, "ωB97M-V on a cluster": -1.4}, {"member": "AsH₃(g) → AsH₂* + H*", "note": "Its own record lists a doubt. Its reaction energy is for the product in which AsH₂ goes to the Sn atom and H to the Ge atom, and its other values are for a path on which AsH₂ goes to the Ge atom and H to the Sn atom.", "r²SCAN+rVV10": -0.79, "HSE06-D3(BJ)": -0.95, "rev-vdW-DF2": -0.63, "RPBE": -0.21, "ωB97M-V on a cluster": -0.87}, {"member": "BCl₃(g) → BCl₂* + Cl*", "r²SCAN+rVV10": -0.73, "HSE06-D3(BJ)": -0.86, "rev-vdW-DF2": -0.52, "RPBE": 0.26, "ωB97M-V on a cluster": -0.77}, {"member": "BH₃(g) → BH₂* + H*", "r²SCAN+rVV10": -1.31, "HSE06-D3(BJ)": -1.26, "rev-vdW-DF2": -1.06, "RPBE": -0.77, "ωB97M-V on a cluster": -1.08}, {"member": "B₂H₆(g) → BH₃* + BH₃(g)", "r²SCAN+rVV10": -0.33, "HSE06-D3(BJ)": -0.43, "rev-vdW-DF2": -0.29, "RPBE": 0.23}, {"member": "Ga(CH₃)₃(g) → Ga(CH₃)₂* + CH₃*", "note": "Its own record lists a doubt. Its reaction energy is for the product in which Ga(CH₃)₂ goes to the Sn atom and CH₃ to the Ge atom, and its other values are for a path on which Ga(CH₃)₂ goes to the Ge atom and CH₃ to the Sn atom.", "r²SCAN+rVV10": -0.7, "HSE06-D3(BJ)": -0.76, "rev-vdW-DF2": -0.52, "RPBE": 0.25, "ωB97M-V on a cluster": -0.7}, {"member": "GaCl₃(g) → GaCl₂* + Cl*", "note": "Its own record lists a doubt. Its path starts with one bond already parted, for which no saddle was located. Its reaction energy is for the product in which GaCl₂ goes to the Ge atom and Cl to the Sn atom, and its other values are for a path on which GaCl₂ goes to the Sn atom and Cl to the Ge atom.", "r²SCAN+rVV10": -2.02, "HSE06-D3(BJ)": -2.13, "rev-vdW-DF2": -1.64, "RPBE": -1.0, "ωB97M-V on a cluster": -2.11}, {"member": "GeCl₄(g) → GeCl₃* + Cl*", "r²SCAN+rVV10": -0.47, "HSE06-D3(BJ)": -0.65, "rev-vdW-DF2": -0.43, "RPBE": 0.31, "ωB97M-V on a cluster": -0.62}, {"member": "GeH₄(g) → GeH₃* + H*", "note": "Its own record lists a doubt. Its reaction energy is for the product in which GeH₃ goes to the Sn atom and H to the Ge atom, and its other values are for a path on which GeH₃ goes to the Ge atom and H to the Sn atom.", "r²SCAN+rVV10": -0.39, "HSE06-D3(BJ)": -0.49, "rev-vdW-DF2": -0.31, "RPBE": 0.21, "ωB97M-V on a cluster": -0.45}, {"member": "Ge₂H₆(g) → GeH₃* + GeH₃*", "note": "Its own record lists a doubt.", "r²SCAN+rVV10": -0.57, "HSE06-D3(BJ)": -0.75, "rev-vdW-DF2": -0.49, "RPBE": 0.26, "ωB97M-V on a cluster": -0.67}, {"member": "Ge₂H₆(g) → Ge₂H₅* + H*", "note": "Its reaction energy is for the product in which Ge₂H₅ goes to the Sn atom and H to the Ge atom, and its other values are for a path on which Ge₂H₅ goes to the Ge atom and H to the Sn atom.", "r²SCAN+rVV10": -0.57, "HSE06-D3(BJ)": -0.75, "rev-vdW-DF2": -0.48, "RPBE": 0.26, "ωB97M-V on a cluster": -0.67}, {"member": "H₂O(g) → OH* + H*", "r²SCAN+rVV10": -0.61, "HSE06-D3(BJ)": -0.54, "rev-vdW-DF2": -0.5, "RPBE": -0.21, "ωB97M-V on a cluster": -0.63}, {"member": "NH₃(g) → NH₂* + H*", "r²SCAN+rVV10": -1.15, "HSE06-D3(BJ)": -1.13, "rev-vdW-DF2": -0.98, "RPBE": -0.64, "ωB97M-V on a cluster": -1.18}, {"member": "PH₃(g) → PH₂* + H*", "note": "Its reaction energy is for the product in which PH₂ goes to the Sn atom and H to the Ge atom, and its other values are for a path on which PH₂ goes to the Ge atom and H to the Sn atom.", "r²SCAN+rVV10": -1.02, "HSE06-D3(BJ)": -1.12, "rev-vdW-DF2": -0.85, "RPBE": -0.42, "ωB97M-V on a cluster": -1.03}, {"member": "SbH₃(g) → SbH₂* + H*", "note": "Its own record lists a doubt.", "r²SCAN+rVV10": -0.79, "HSE06-D3(BJ)": -1.0, "rev-vdW-DF2": -0.64, "RPBE": -0.2, "ωB97M-V on a cluster": -0.91}, {"member": "SiCl₄(g) → SiCl₃* + Cl*", "note": "Its own record lists a doubt. Its reaction energy is for the product in which SiCl₃ goes to the Ge atom and Cl to the Sn atom, and its other values are for a path on which SiCl₃ goes to the Sn atom and Cl to the Ge atom.", "r²SCAN+rVV10": -0.44, "HSE06-D3(BJ)": -0.63, "rev-vdW-DF2": -0.4, "RPBE": 0.31, "ωB97M-V on a cluster": -0.6}, {"member": "SiHCl₃(g) → SiCl₃* + H*", "r²SCAN+rVV10": -0.44, "HSE06-D3(BJ)": -0.62, "rev-vdW-DF2": -0.4, "RPBE": 0.26, "ωB97M-V on a cluster": -0.6}, {"member": "SiHCl₃(g) → SiHCl₂* + Cl*", "r²SCAN+rVV10": -0.44, "HSE06-D3(BJ)": -0.62, "rev-vdW-DF2": -0.4, "RPBE": 0.26, "ωB97M-V on a cluster": -0.6}, {"member": "SiH₂Cl₂(g) → SiHCl₂* + H*", "note": "Its own record lists a doubt. Its barrier is out of a deeper well, in which a bond has already changed. Its reaction energy is for the product in which SiHCl₂ goes to the Ge atom and H to the Sn atom, and its other values are for a path on which SiHCl₂ goes to the Sn atom and H to the Ge atom.", "r²SCAN+rVV10": -0.44, "HSE06-D3(BJ)": -0.61, "rev-vdW-DF2": -0.41, "RPBE": 0.22, "ωB97M-V on a cluster": -0.59}, {"member": "SiH₂Cl₂(g) → SiH₂Cl* + Cl*", "note": "Its own record lists a doubt.", "r²SCAN+rVV10": -0.44, "HSE06-D3(BJ)": -0.62, "rev-vdW-DF2": -0.39, "RPBE": 0.41, "ωB97M-V on a cluster": -0.6}, {"member": "SiH₃CH₃(g) → SiH₂CH₃* + H*", "r²SCAN+rVV10": -0.51, "HSE06-D3(BJ)": -0.62, "rev-vdW-DF2": -0.42, "RPBE": 0.23, "ωB97M-V on a cluster": -0.58}, {"member": "SiH₃CH₃(g) → SiH₃* + CH₃*", "r²SCAN+rVV10": -0.51, "HSE06-D3(BJ)": -0.63, "rev-vdW-DF2": -0.42, "RPBE": 0.24, "ωB97M-V on a cluster": -0.59}, {"member": "SiH₃Cl(g) → SiH₂Cl* + H*", "r²SCAN+rVV10": -0.45, "HSE06-D3(BJ)": -0.59, "rev-vdW-DF2": -0.42, "RPBE": 0.17, "ωB97M-V on a cluster": -0.6}, {"member": "SiH₃Cl(g) → SiH₃* + Cl*", "note": "Its own record lists a doubt.", "r²SCAN+rVV10": -0.49, "HSE06-D3(BJ)": -0.63, "rev-vdW-DF2": -0.43, "RPBE": 0.27, "ωB97M-V on a cluster": -0.64}, {"member": "SiH₄(g) → SiH₃* + H*", "r²SCAN+rVV10": -0.3, "HSE06-D3(BJ)": -0.4, "rev-vdW-DF2": -0.25, "RPBE": 0.08, "ωB97M-V on a cluster": -0.36}, {"member": "Si₂H₆(g) → SiH₃* + SiH₃*", "r²SCAN+rVV10": -0.46, "HSE06-D3(BJ)": -0.62, "rev-vdW-DF2": -0.4, "RPBE": 0.21, "ωB97M-V on a cluster": -0.57}, {"member": "Si₂H₆(g) → Si₂H₅* + H*", "note": "Its own record lists a doubt. Its reaction energy is for the product in which Si₂H₅ goes to the Sn atom and H to the Ge atom, and its other values are for a path on which Si₂H₅ goes to the Ge atom and H to the Sn atom.", "r²SCAN+rVV10": -0.46, "HSE06-D3(BJ)": -0.62, "rev-vdW-DF2": -0.39, "RPBE": 0.23, "ωB97M-V on a cluster": -0.56}, {"member": "Si₃H₈(g) → SiH(SiH₃)₂* + H*", "note": "Its own record lists a doubt. Its reaction energy is for the product in which SiH(SiH₃)₂ goes to the Sn atom and H to the Ge atom, and its other values are for a path on which SiH(SiH₃)₂ goes to the Ge atom and H to the Sn atom.", "r²SCAN+rVV10": -0.61, "HSE06-D3(BJ)": -0.86, "rev-vdW-DF2": -0.56, "RPBE": 0.42, "ωB97M-V on a cluster": -0.77}, {"member": "Si₃H₈(g) → Si₂H₅* + SiH₃*", "note": "Its own record lists a doubt. Its reaction energy is for the product in which Si₂H₅ goes to the Sn atom and SiH₃ to the Ge atom, and its other values are for a path on which Si₂H₅ goes to the Ge atom and SiH₃ to the Sn atom.", "r²SCAN+rVV10": -0.59, "HSE06-D3(BJ)": -0.8, "rev-vdW-DF2": -0.53, "RPBE": 0.23, "ωB97M-V on a cluster": -0.72}, {"member": "SnCl₄(g) → SnCl₃* + Cl*", "note": "Its own record lists a doubt. ", "r²SCAN+rVV10": -0.84, "HSE06-D3(BJ)": -1.01, "rev-vdW-DF2": -0.66, "RPBE": 0.32, "ωB97M-V on a cluster": -0.9}, {"member": "SnH₄(g) → SnH₃* + H*", "r²SCAN+rVV10": -0.55, "HSE06-D3(BJ)": -0.66, "rev-vdW-DF2": -0.44, "RPBE": 0.05, "ωB97M-V on a cluster": -0.6}], "agreement": {"margin": 0.03, "all methods but RPBE and ωB97M-V on a cluster": {"on_each_member's_sign": {"agree": 31, "disagree": 0}, "on_each_pair's_order": {"agree": 352, "disagree": 18, "too_close_to_tell": 95}}, "all methods": {"on_each_member's_sign": {"agree": 8, "disagree": 23}, "on_each_pair's_order": {"agree": 205, "disagree": 131, "too_close_to_tell": 129}}, "HSE06-D3(BJ) against r²SCAN+rVV10": {"on_each_member's_sign": {"agree": 31, "disagree": 0}, "on_each_pair's_order": {"agree": 363, "disagree": 17, "too_close_to_tell": 85}, "mean_difference": -0.134, "mean_absolute_difference_as_percent_of_the_mean_size": 21.4, "mean_absolute_difference_in_changes_between_members_as_percent_of_their_mean_size": 22.1}, "rev-vdW-DF2 against r²SCAN+rVV10": {"on_each_member's_sign": {"agree": 31, "disagree": 0}, "on_each_pair's_order": {"agree": 369, "disagree": 2, "too_close_to_tell": 94}, "mean_difference": 0.109, "mean_absolute_difference_as_percent_of_the_mean_size": 16.4, "mean_absolute_difference_in_changes_between_members_as_percent_of_their_mean_size": 24.4}, "RPBE against r²SCAN+rVV10": {"on_each_member's_sign": {"agree": 8, "disagree": 23}, "on_each_pair's_order": {"agree": 243, "disagree": 93, "too_close_to_tell": 129}, "mean_difference": 0.733, "mean_absolute_difference_as_percent_of_the_mean_size": 109.6, "mean_absolute_difference_in_changes_between_members_as_percent_of_their_mean_size": 61.9}, "ωB97M-V on a cluster against r²SCAN+rVV10": {"on_each_member's_sign": {"agree": 30, "disagree": 0}, "on_each_pair's_order": {"agree": 333, "disagree": 6, "too_close_to_tell": 96}, "mean_difference": -0.0857, "mean_absolute_difference_as_percent_of_the_mean_size": 14.9, "mean_absolute_difference_in_changes_between_members_as_percent_of_their_mean_size": 21.8}}}, {"quantity": "the reaction energy, in eV", "methods_and_checks": [{"for": ["AsH₂C(CH₃)₃(g) → AsHC(CH₃)₃* + H*", "AsH₃(g) → AsH₂* + H*", "BCl₃(g) → BCl₂* + Cl*", "BH₃(g) → BH₂* + H*", "Ga(CH₃)₃(g) → Ga(CH₃)₂* + CH₃*", "GaCl₃(g) → GaCl₂* + Cl*", "GeCl₄(g) → GeCl₃* + Cl*", "GeH₄(g) → GeH₃* + H*", "Ge₂H₆(g) → GeH₃* + GeH₃*", "Ge₂H₆(g) → Ge₂H₅* + H*", "H₂O(g) → OH* + H*", "NH₃(g) → NH₂* + H*", "PH₃(g) → PH₂* + H*", "SbH₃(g) → SbH₂* + H*", "SiCl₄(g) → SiCl₃* + Cl*", "SiHCl₃(g) → SiCl₃* + H*", "SiHCl₃(g) → SiHCl₂* + Cl*", "SiH₂Cl₂(g) → SiHCl₂* + H*", "SiH₂Cl₂(g) → SiH₂Cl* + Cl*", "SiH₃CH₃(g) → SiH₂CH₃* + H*", "SiH₃CH₃(g) → SiH₃* + CH₃*", "SiH₃Cl(g) → SiH₂Cl* + H*", "SiH₃Cl(g) → SiH₃* + Cl*", "SiH₄(g) → SiH₃* + H*", "Si₂H₆(g) → SiH₃* + SiH₃*", "Si₂H₆(g) → Si₂H₅* + H*", "Si₃H₈(g) → SiH(SiH₃)₂* + H*", "Si₃H₈(g) → Si₂H₅* + SiH₃*", "SnCl₄(g) → SnCl₃* + Cl*", "SnH₄(g) → SnH₃* + H*"], "about": "Plane-wave PAW DFT on slabs in the DFT code, with no zero-point terms. A learned potential proposed the structures, r²SCAN+rVV10 converged them, and any other method is a single point on those. This sort of step missed our check against measurements. Against 3 measured activation energies of hydrides' and HCl's sticking on Si(001) and Ge(001), with zero-point terms added and the lowest of our mechanisms for each, r²SCAN+rVV10 was off by 0.33 eV on average (98% of their mean size), and too low in each. On the same structures the error was 0.26 eV (77%) in HSE06-D3(BJ), 0.21 eV (62%) in rev-vdW-DF2, 0.19 eV (57%) in RPBE. An apparent activation energy of sticking is only a rough measure of the saddle's energy from the gas. RPBE has no dispersion term, so can put a state that dispersion binds, as it does a large adsorbed molecule, far too high. The methods' agreement is therefore also counted without it. A value “on a cluster” is a hybrid's on the slab, corrected to the named method on a cluster that is cut from it, and so isn't independent of that hybrid's."}, {"for": ["B₂H₆(g) → BH₃* + BH₃(g)"], "about": "Plane-wave PAW DFT on slabs in the DFT code, with no zero-point terms. A learned potential proposed the structures, r²SCAN+rVV10 converged them, and any other method is a single point on those. This sort of step missed our check against measurements. Against 3 measured activation energies of hydrides' and HCl's sticking on Si(001) and Ge(001), with zero-point terms added and the lowest of our mechanisms for each, r²SCAN+rVV10 was off by 0.33 eV on average (98% of their mean size), and too low in each. On the same structures the error was 0.26 eV (77%) in HSE06-D3(BJ), 0.21 eV (62%) in rev-vdW-DF2, 0.19 eV (57%) in RPBE. An apparent activation energy of sticking is only a rough measure of the saddle's energy from the gas. RPBE has no dispersion term, so can put a state that dispersion binds, as it does a large adsorbed molecule, far too high. The methods' agreement is therefore also counted without it."}], "members": [{"member": "AsH₂C(CH₃)₃(g) → AsHC(CH₃)₃* + H*", "note": "Its reaction energy is for the product in which AsHC(CH₃)₃ goes to the Sn atom and H to the Ge atom, and its other values are for a path on which AsHC(CH₃)₃ goes to the Ge atom and H to the Sn atom.", "r²SCAN+rVV10": -1.86, "HSE06-D3(BJ)": -1.98, "rev-vdW-DF2": -1.44, "RPBE": -0.69}, {"member": "AsH₃(g) → AsH₂* + H*", "note": "Its own record lists a doubt. Its reaction energy is for the product in which AsH₂ goes to the Sn atom and H to the Ge atom, and its other values are for a path on which AsH₂ goes to the Ge atom and H to the Sn atom.", "r²SCAN+rVV10": -1.7, "HSE06-D3(BJ)": -1.78, "rev-vdW-DF2": -1.31, "RPBE": -1.0}, {"member": "BCl₃(g) → BCl₂* + Cl*", "r²SCAN+rVV10": -1.48, "HSE06-D3(BJ)": -1.57, "rev-vdW-DF2": -1.08, "RPBE": -0.54, "ωB97M-V on a cluster": -1.6}, {"member": "BH₃(g) → BH₂* + H*", "r²SCAN+rVV10": -1.46, "HSE06-D3(BJ)": -1.45, "rev-vdW-DF2": -1.12, "RPBE": -0.81, "ωB97M-V on a cluster": -1.32}, {"member": "B₂H₆(g) → BH₃* + BH₃(g)", "r²SCAN+rVV10": 0.85, "HSE06-D3(BJ)": 0.91, "rev-vdW-DF2": 0.97, "RPBE": 1.15}, {"member": "Ga(CH₃)₃(g) → Ga(CH₃)₂* + CH₃*", "note": "Its own record lists a doubt. Its reaction energy is for the product in which Ga(CH₃)₂ goes to the Sn atom and CH₃ to the Ge atom, and its other values are for a path on which Ga(CH₃)₂ goes to the Ge atom and CH₃ to the Sn atom.", "r²SCAN+rVV10": -1.93, "HSE06-D3(BJ)": -2.08, "rev-vdW-DF2": -1.58, "RPBE": -0.88}, {"member": "GaCl₃(g) → GaCl₂* + Cl*", "note": "Its own record lists a doubt. Its reaction energy is for the product in which GaCl₂ goes to the Ge atom and Cl to the Sn atom, and its other values are for a path on which GaCl₂ goes to the Sn atom and Cl to the Ge atom.", "r²SCAN+rVV10": -1.99, "HSE06-D3(BJ)": -2.16, "rev-vdW-DF2": -1.65, "RPBE": -0.98}, {"member": "GeCl₄(g) → GeCl₃* + Cl*", "r²SCAN+rVV10": -2.39, "HSE06-D3(BJ)": -2.6, "rev-vdW-DF2": -2.04, "RPBE": -1.19}, {"member": "GeH₄(g) → GeH₃* + H*", "note": "Its own record lists a doubt. Its reaction energy is for the product in which GeH₃ goes to the Sn atom and H to the Ge atom, and its other values are for a path on which GeH₃ goes to the Ge atom and H to the Sn atom.", "r²SCAN+rVV10": -1.56, "HSE06-D3(BJ)": -1.66, "rev-vdW-DF2": -1.18, "RPBE": -0.89}, {"member": "Ge₂H₆(g) → GeH₃* + GeH₃*", "note": "Its own record lists a doubt.", "r²SCAN+rVV10": -1.86, "HSE06-D3(BJ)": -2.07, "rev-vdW-DF2": -1.48, "RPBE": -0.97}, {"member": "Ge₂H₆(g) → Ge₂H₅* + H*", "note": "Its reaction energy is for the product in which Ge₂H₅ goes to the Sn atom and H to the Ge atom, and its other values are for a path on which Ge₂H₅ goes to the Ge atom and H to the Sn atom.", "r²SCAN+rVV10": -1.77, "HSE06-D3(BJ)": -1.95, "rev-vdW-DF2": -1.35, "RPBE": -0.74}, {"member": "H₂O(g) → OH* + H*", "r²SCAN+rVV10": -1.05, "HSE06-D3(BJ)": -0.89, "rev-vdW-DF2": -0.64, "RPBE": -0.42, "ωB97M-V on a cluster": -1.07}, {"member": "NH₃(g) → NH₂* + H*", "r²SCAN+rVV10": -0.76, "HSE06-D3(BJ)": -0.7, "rev-vdW-DF2": -0.37, "RPBE": -0.07, "ωB97M-V on a cluster": -0.84}, {"member": "PH₃(g) → PH₂* + H*", "note": "Its reaction energy is for the product in which PH₂ goes to the Sn atom and H to the Ge atom, and its other values are for a path on which PH₂ goes to the Ge atom and H to the Sn atom.", "r²SCAN+rVV10": -1.47, "HSE06-D3(BJ)": -1.52, "rev-vdW-DF2": -1.08, "RPBE": -0.79}, {"member": "SbH₃(g) → SbH₂* + H*", "note": "Its own record lists a doubt.", "r²SCAN+rVV10": -1.93, "HSE06-D3(BJ)": -2.05, "rev-vdW-DF2": -1.52, "RPBE": -1.18}, {"member": "SiCl₄(g) → SiCl₃* + Cl*", "note": "Its own record lists a doubt. Its reaction energy is for the product in which SiCl₃ goes to the Ge atom and Cl to the Sn atom, and its other values are for a path on which SiCl₃ goes to the Sn atom and Cl to the Ge atom.", "r²SCAN+rVV10": -1.69, "HSE06-D3(BJ)": -1.93, "rev-vdW-DF2": -1.34, "RPBE": -0.55}, {"member": "SiHCl₃(g) → SiCl₃* + H*", "r²SCAN+rVV10": -1.54, "HSE06-D3(BJ)": -1.73, "rev-vdW-DF2": -1.16, "RPBE": -0.53, "ωB97M-V on a cluster": -1.72}, {"member": "SiHCl₃(g) → SiHCl₂* + Cl*", "r²SCAN+rVV10": -1.58, "HSE06-D3(BJ)": -1.8, "rev-vdW-DF2": -1.22, "RPBE": -0.49}, {"member": "SiH₂Cl₂(g) → SiHCl₂* + H*", "note": "Its own record lists a doubt. Its barrier is out of a deeper well, in which a bond has already changed. Its reaction energy is for the product in which SiHCl₂ goes to the Ge atom and H to the Sn atom, and its other values are for a path on which SiHCl₂ goes to the Sn atom and H to the Ge atom.", "r²SCAN+rVV10": -1.52, "HSE06-D3(BJ)": -1.69, "rev-vdW-DF2": -1.11, "RPBE": -0.4}, {"member": "SiH₂Cl₂(g) → SiH₂Cl* + Cl*", "note": "Its own record lists a doubt. In RPBE another of its products lies lower.", "r²SCAN+rVV10": -1.49, "HSE06-D3(BJ)": -1.66, "rev-vdW-DF2": -1.12, "RPBE": -0.54}, {"member": "SiH₃CH₃(g) → SiH₂CH₃* + H*", "r²SCAN+rVV10": -1.4, "HSE06-D3(BJ)": -1.53, "rev-vdW-DF2": -1.01, "RPBE": -0.51, "ωB97M-V on a cluster": -1.53}, {"member": "SiH₃CH₃(g) → SiH₃* + CH₃*", "r²SCAN+rVV10": -1.28, "HSE06-D3(BJ)": -1.41, "rev-vdW-DF2": -0.93, "RPBE": -0.54}, {"member": "SiH₃Cl(g) → SiH₂Cl* + H*", "r²SCAN+rVV10": -1.39, "HSE06-D3(BJ)": -1.52, "rev-vdW-DF2": -0.99, "RPBE": -0.57, "ωB97M-V on a cluster": -1.52}, {"member": "SiH₃Cl(g) → SiH₃* + Cl*", "note": "Its own record lists a doubt.", "r²SCAN+rVV10": -1.48, "HSE06-D3(BJ)": -1.6, "rev-vdW-DF2": -1.11, "RPBE": -0.71, "ωB97M-V on a cluster": -1.56}, {"member": "SiH₄(g) → SiH₃* + H*", "r²SCAN+rVV10": -1.33, "HSE06-D3(BJ)": -1.44, "rev-vdW-DF2": -0.93, "RPBE": -0.6, "ωB97M-V on a cluster": -1.45}, {"member": "Si₂H₆(g) → SiH₃* + SiH₃*", "r²SCAN+rVV10": -1.8, "HSE06-D3(BJ)": -1.99, "rev-vdW-DF2": -1.42, "RPBE": -0.92, "ωB97M-V on a cluster": -2.0}, {"member": "Si₂H₆(g) → Si₂H₅* + H*", "note": "Its own record lists a doubt. Its reaction energy is for the product in which Si₂H₅ goes to the Sn atom and H to the Ge atom, and its other values are for a path on which Si₂H₅ goes to the Ge atom and H to the Sn atom.", "r²SCAN+rVV10": -1.57, "HSE06-D3(BJ)": -1.74, "rev-vdW-DF2": -1.17, "RPBE": -0.59}, {"member": "Si₃H₈(g) → SiH(SiH₃)₂* + H*", "note": "Its own record lists a doubt. Its reaction energy is for the product in which SiH(SiH₃)₂ goes to the Sn atom and H to the Ge atom, and its other values are for a path on which SiH(SiH₃)₂ goes to the Ge atom and H to the Sn atom.", "r²SCAN+rVV10": -1.77, "HSE06-D3(BJ)": -2.03, "rev-vdW-DF2": -1.36, "RPBE": -0.47}, {"member": "Si₃H₈(g) → Si₂H₅* + SiH₃*", "note": "Its own record lists a doubt. Its reaction energy is for the product in which Si₂H₅ goes to the Sn atom and SiH₃ to the Ge atom, and its other values are for a path on which Si₂H₅ goes to the Ge atom and SiH₃ to the Sn atom.", "r²SCAN+rVV10": -1.94, "HSE06-D3(BJ)": -2.21, "rev-vdW-DF2": -1.56, "RPBE": -0.78}, {"member": "SnCl₄(g) → SnCl₃* + Cl*", "note": "Its own record lists a doubt. ", "r²SCAN+rVV10": -2.48, "HSE06-D3(BJ)": -2.74, "rev-vdW-DF2": -2.13, "RPBE": -1.25}, {"member": "SnH₄(g) → SnH₃* + H*", "r²SCAN+rVV10": -1.85, "HSE06-D3(BJ)": -1.96, "rev-vdW-DF2": -1.45, "RPBE": -1.11}], "agreement": {"margin": 0.03, "all methods but RPBE and ωB97M-V on a cluster": {"on_each_member's_sign": {"agree": 31, "disagree": 0}, "on_each_pair's_order": {"agree": 411, "disagree": 8, "too_close_to_tell": 46}}, "all methods": {"on_each_member's_sign": {"agree": 31, "disagree": 0}, "on_each_pair's_order": {"agree": 315, "disagree": 96, "too_close_to_tell": 54}}, "HSE06-D3(BJ) against r²SCAN+rVV10": {"on_each_member's_sign": {"agree": 31, "disagree": 0}, "on_each_pair's_order": {"agree": 416, "disagree": 5, "too_close_to_tell": 44}, "mean_difference": -0.131, "mean_absolute_difference_as_percent_of_the_mean_size": 9.2, "mean_absolute_difference_in_changes_between_members_as_percent_of_their_mean_size": 20.6}, "rev-vdW-DF2 against r²SCAN+rVV10": {"on_each_member's_sign": {"agree": 31, "disagree": 0}, "on_each_pair's_order": {"agree": 428, "disagree": 0, "too_close_to_tell": 37}, "mean_difference": 0.374, "mean_absolute_difference_as_percent_of_the_mean_size": 23.1, "mean_absolute_difference_in_changes_between_members_as_percent_of_their_mean_size": 8.4}, "RPBE against r²SCAN+rVV10": {"on_each_member's_sign": {"agree": 31, "disagree": 0}, "on_each_pair's_order": {"agree": 334, "disagree": 70, "too_close_to_tell": 61}, "mean_difference": 0.9, "mean_absolute_difference_as_percent_of_the_mean_size": 55.6, "mean_absolute_difference_in_changes_between_members_as_percent_of_their_mean_size": 49.8}, "ωB97M-V on a cluster against r²SCAN+rVV10": {"on_each_member's_sign": {"agree": 10, "disagree": 0}, "on_each_pair's_order": {"agree": 37, "disagree": 3, "too_close_to_tell": 5}, "mean_difference": -0.092, "mean_absolute_difference_as_percent_of_the_mean_size": 8.8, "mean_absolute_difference_in_changes_between_members_as_percent_of_their_mean_size": 33.0}}}]}